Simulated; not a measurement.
{"what": "The least recoil energy that knocks Cl off a surface, as in sputtering and in the ion step of plasma atomic layer etching", "surface": "chlorinated rutile TiO₂(110), with 2.6 terminal Cl and 2.6 bridging Cl per nm²", "kick": "It's given to the Cl atom, along the outward normal.", "series": "Other records change the material, its ending, the modifier, its coverage, the kicked atoms or the angle.", "method": "Born–Oppenheimer molecular dynamics in plane-wave PAW DFT, with r²SCAN in VASP, a cutoff of 400 eV and no dipole correction. It has Γ alone, Gaussian smearing of 0.08 eV, whose free energy it follows, and the PAW files Cl, H, O and Ti_pv.", "search": "The kicked atoms are given one common velocity, and the rest start still, at 0 K. Velocity Verlet moves them on VASP's forces, with no thermostat and a time step that keeps each move under about 0.1 Å. As bonds stretch, the electrons are solved again from spin-polarised starts, and a lower state is taken. A trial near the threshold then goes back to about where that state became the lower. The energy that it still gains is added to the outward motion of the kicked atoms and their ligands. A trial ends once the leading atom has turned back, or has come clear, with whatever it carries, by 2.5 Å more than the covalent radii's sum and at least 4 Å, or by 0.8 Å less once it's over the whole slab and pulled by under 0.2 eV/Å. One that does neither in 1.6 ps or 700 steps, or that nears the slab's next image, counts as not leaving. One that is clear counts as leaving if it has energy to spare. That is its kinetic energy along the normal, less the binding that remains and the numerical drift of the total energy, of which a hot molecule, or one with atoms that weren't kicked, is charged only its rise's share. The binding comes from the slab and the fragment calculated apart, each neutral and as it stands. Kicks are tried until one that takes it off and one that doesn't lie within 6%. That assumes that a stronger kick never does less, which can fail where the atom runs into others or can take them with it. Where that seemed likely, a weaker kick was tried too.", "limits": "This is one site and one direction, and counts only the first flight. What leaves is taken to be neutral, and the electrons stay in their lowest state that was found. Their total spin is free to change, which a real flight may be too quick for, and would then cost more. There are no vibrations, which would spread the threshold, and no spin–orbit coupling, which would lower it for a heavy open-shell atom. It isn't the ion energy at which sputtering begins, since an ion passes on only part of its energy, and that has to be turned outwards.", "check_against_measurements": "Three thresholds in r²SCAN were checked against electron-beam damage. A threshold's largest part is the energy to free an atom, which was checked by 24 elements' cohesive energies, without zero-point or spin–orbit terms. In r²SCAN those are a mean of 0.36 eV (6%) off, and the differences between elements 0.51 eV (25%), of which 94% have the right sign. The three thresholds meet the marks that were set beforehand, and those differences miss theirs, of 20%. Neither check has a surface of this sort, so it's unchecked.", "slab": "Ti₃₆Cl₆H₁₂O₇₅, over 115 Å². The slab was cut from the bulk crystal, with 3 trilayers, of which the lowest is held. Some of the top layer's O were each exchanged for two Cl, at places that were sought with the learned potential PET-MAD and ranked in r²SCAN+rVV10. Its back has split water, which stands in for the crystal below. Binding on this face swings with the number of layers. On the bare slab, split water is bound about 0.1 eV (8%) more strongly than the mean for six and seven layers, and NH₃ within 2% of it. The slab's lowest empty level lies in its lower half, about 0.2 eV inside the upper half's gap. Its Cl are crowded, as close as about 3 Å, so taking one off also releases strain. Its lattice is r²SCAN+rVV10's, from our DFT code. Its free atoms were relaxed in r²SCAN in VASP, to a largest force of 0.03 eV/Å.", "threshold_in_r²SCAN": {"eV": 4.54, "between_eV": [4.404, 4.646], "found": "where the spare energy vanishes, by interpolation", "the_Cl_leaves_just_above_it_as": "Cl", "ratio_to_the_frozen_removal_energy": 1.1}, "the_kicked_atoms": {"about": "In r²SCAN, before the kick. Bonds are judged by distance, up to 1.25 times the covalent radii's sum, but none is counted between a compound's cations, and only one for an H on a non-metal. Bader's charges scatter by about 0.1 e between like atoms.", "kicked_mass_Da": 35.5, "depth_of_the_Cl_under_the_highest_atom_Å": 0.0, "bonds_to_the_rest_Å": {"Cl–Ti": [2.21]}, "Bader_charges_e": {"the_kicked_Cl": -0.49, "mean_of_the_atoms_that_hold_it": {"Ti": 2.22}}, "the_slab's_gap_on_these_k_points_eV": 2.15}, "frozen_removal_energy": {"about": "The energy to take the kicked atoms far away with every atom frozen, theirs and the slab's, as single points on the r²SCAN structure. The slab and the free atoms are each neutral, and each the lowest that a few starting spins led to. The other methods start from r²SCAN's electronic states, and only rVV10 has long-range dispersion. Nothing relaxes, so it's more than a desorption energy.", "eV": {"r²SCAN": 4.14, "r²SCAN+rVV10": 4.29, "PBEsol": 4.28, "RPBE": 3.75, "HSE06": 3.73}, "the_methods": "agree that it costs energy", "spread_eV": 0.56, "spread_%_of_r²SCAN's": 13.5, "moments_in_r²SCAN_μB": {"free Cl": 1, "the slab that is left": 0.93}}, "trials_in_r²SCAN": [{"kick_eV": 4.404, "outcome": "Cl comes clear, but would fall back", "after_fs": 119, "steps_calculated": 44, "highest_rise_Å": 2.82, "kinetic_energy_along_the_normal_eV": 0.24, "binding_that_remains_eV": 0.43, "spare_eV": -0.23, "gained_by_changes_of_spin_state_eV": 0.04, "drift_of_the_total_energy_%_of_the_kick": 1.0}, {"kick_eV": 4.646, "outcome": "Cl leaves", "after_fs": 91, "steps_calculated": 35, "highest_rise_Å": 2.67, "kinetic_energy_along_the_normal_eV": 0.61, "binding_that_remains_eV": 0.39, "spare_eV": 0.18, "gained_by_changes_of_spin_state_eV": 0.01, "drift_of_the_total_energy_%_of_the_kick": 0.8}, {"kick_eV": 6.093, "outcome": "Cl leaves", "after_fs": 65, "steps_calculated": 31, "highest_rise_Å": 2.75, "kinetic_energy_along_the_normal_eV": 2.18, "binding_that_remains_eV": 0.41, "spare_eV": 1.72, "gained_by_changes_of_spin_state_eV": 0.01, "drift_of_the_total_energy_%_of_the_kick": 0.8}], "the_slowest_flight_that_left": {"about": "In r²SCAN, after the kick of 4.646 eV. The rise, the kinetic energy and the pull are along the normal, for the centre of mass of the kicked atoms with any ligands that hung on them, less any that have broken away. Their moment is that within the PAW spheres, which hold only part of it.", "columns": ["fs", "rise_Å", "kinetic_energy_eV", "the_cell's_potential_energy_eV", "pull_back_eV_per_Å", "moment_μB"], "rows": [[10.49, 0.51, 3.72, 0.92, 2.59, 0.0], [23.58, 1.04, 2.42, 2.14, 2.16, 0.0], [40.05, 1.56, 1.47, 3.04, 1.48, 0.0], [58.05, 2.02, 0.94, 3.57, 0.87, 0.32], [82.05, 2.51, 0.65, 3.92, 0.33, 0.42]], "hardest_pull_eV_per_Å": 2.6, "at_a_rise_of_Å": 0.59, "as_Cl_comes_clear": {"angle_from_the_normal_deg": 1, "kinetic_energy_of_its_sideways_motion_eV": 0.0, "kinetic_energy_of_the_slab_eV": 0.14, "largest_move_of_an_atom_of_the_slab_Å": 0.32}}, "least_energy_of_a_particle_that_could_give_the_kick": {"about": "By the kinematics of one elastic head-on collision, from the r²SCAN threshold. They hold only for one direct hit from behind the atom, as by an electron that has crossed a thin foil, and aren't thresholds for a plasma's ions.", "an_ion_eV": {"He": 12.4, "Ne": 4.91, "Ar": 4.56, "Kr": 5.43, "Xe": 6.78}, "an_electron_keV": 68.7}, "tests_of_the_method": {"The frozen removal energy in r²SCAN on a shifted 2×2 mesh": {"eV": 4.16, "difference_eV": 0.02, "difference_%": 0.5}}, "structure": {"about": "In Å, with atoms counted from 0.", "cell": [[10.972, 0.0, 0.0], [3.312, 10.46, 0.0], [0.0, 0.0, 25.3]], "symbols": ["O", "O", "O", "O", "O", "O", "H", "H", "H", "H", "H", "H", "H", "H", "H", "H", "H", "H", "O", "O", "O", "O", "O", "O", "Ti", "Ti", "Ti", "Ti", "Ti", "Ti", "Ti", "Ti", "Ti", "Ti", "Ti", "Ti", "O", "O", "O", "O", "O", "O", "O", "O", "O", "O", "O", "O", "O", "O", "O", "O", "O", "O", "O", "O", "O", "O", "O", "O", "Ti", "Ti", "Ti", "Ti", "Ti", "Ti", "Ti", "Ti", "Ti", "Ti", "Ti", "Ti", "O", "O", "O", "O", "O", "O", "O", "O", "O", "O", "O", "O", "O", "O", "O", "O", "O", "O", "O", "O", "O", "O", "O", "O", "Ti", "Ti", "Ti", "Ti", "Ti", "Ti", "Ti", "Ti", "Ti", "Ti", "Ti", "Ti", "O", "O", "O", "O", "O", "O", "O", "O", "O", "O", "O", "O", "O", "Cl", "O", "O", "Cl", "Cl", "Cl", "Cl", "Cl"], "positions": [[9.626, 6.812, 2.391], [3.415, 10.298, 2.391], [4.865, 3.325, 2.391], [2.484, 1.582, 2.391], [7.245, 5.068, 2.391], [12.007, 8.555, 2.391], [0.694, 0.504, 2.0], [5.455, 3.991, 2.0], [10.216, 7.477, 2.0], [3.074, 2.247, 2.0], [7.836, 5.734, 2.0], [12.597, 9.221, 2.0], [7.132, 10.228, 2.433], [8.581, 3.255, 2.433], [2.371, 6.741, 2.433], [10.962, 4.998, 2.433], [4.751, 8.485, 2.433], [6.2, 1.511, 2.433], [7.608, 9.588, 3.001], [9.057, 2.615, 3.001], [2.846, 6.102, 3.001], [11.438, 4.358, 3.001], [5.227, 7.845, 3.001], [6.676, 0.872, 3.001], [0.0, 0.0, 4.27], [4.761, 3.487, 4.27], [9.523, 6.973, 4.27], [2.381, 1.743, 4.27], [7.142, 5.23, 4.27], [11.903, 8.717, 4.27], [10.247, 3.487, 4.27], [4.037, 6.974, 4.27], [5.486, 0.0, 4.27], [6.417, 8.717, 4.27], [7.867, 1.743, 4.27], [1.656, 5.23, 4.27], [11.413, 1.895, 4.27], [5.202, 5.382, 4.27], [9.964, 8.869, 4.27], [2.822, 3.639, 4.27], [7.583, 7.125, 4.27], [9.032, 0.152, 4.27], [4.321, 1.591, 4.27], [9.082, 5.078, 4.27], [2.871, 8.565, 4.27], [5.252, 10.308, 4.27], [6.701, 3.335, 4.27], [11.463, 6.821, 4.27], [7.608, 9.588, 5.538], [9.057, 2.615, 5.538], [2.846, 6.102, 5.538], [11.438, 4.358, 5.538], [5.227, 7.845, 5.538], [6.676, 0.872, 5.538], [0.037, 0.007, 6.277], [4.76, 3.455, 6.31], [9.544, 6.97, 6.293], [2.417, 1.747, 6.315], [7.16, 5.219, 6.287], [11.907, 8.702, 6.282], [7.609, 9.595, 7.537], [9.072, 2.627, 7.554], [2.869, 6.096, 7.565], [11.47, 4.344, 7.608], [5.238, 7.833, 7.67], [6.703, 0.842, 7.568], [1.295, 0.929, 7.512], [5.915, 4.305, 7.463], [10.671, 7.771, 7.604], [3.605, 2.62, 7.757], [8.358, 6.117, 7.507], [13.114, 9.579, 7.374], [4.766, 1.011, 7.586], [9.505, 4.491, 7.552], [3.297, 7.994, 7.543], [5.684, 9.732, 7.557], [7.138, 2.75, 7.557], [11.899, 6.248, 7.549], [10.999, 2.451, 7.555], [4.805, 5.948, 7.545], [9.565, 9.435, 7.554], [2.42, 4.202, 7.563], [7.179, 7.688, 7.551], [8.631, 0.71, 7.536], [14.27, 10.436, 8.798], [4.804, 3.505, 8.871], [9.535, 6.96, 8.833], [2.384, 1.718, 8.88], [7.171, 5.213, 8.798], [11.928, 8.731, 8.816], [7.608, 9.567, 9.526], [9.062, 2.588, 9.584], [2.859, 6.111, 9.523], [11.455, 4.364, 9.523], [5.22, 7.842, 9.57], [6.72, 0.869, 9.594], [3.331, 10.447, 10.576], [4.776, 3.529, 11.076], [9.548, 6.964, 11.117], [2.381, 1.718, 11.083], [7.172, 5.219, 10.578], [11.885, 8.739, 10.61], [10.393, 3.569, 10.892], [3.935, 6.906, 10.862], [8.687, 10.411, 10.903], [6.479, 8.724, 10.845], [7.886, 1.755, 10.721], [1.69, 5.233, 10.981], [11.403, 1.856, 10.86], [5.27, 5.404, 10.845], [9.991, 8.864, 10.876], [2.848, 3.596, 10.902], [7.584, 7.082, 10.881], [9.056, 0.137, 10.943], [4.346, 1.606, 10.914], [9.084, 5.079, 10.884], [2.851, 8.587, 10.942], [5.214, 10.268, 10.858], [6.749, 3.345, 10.893], [11.482, 6.874, 10.918], [7.586, 9.565, 12.032], [9.109, 2.652, 12.684], [2.871, 6.082, 12.065], [11.474, 4.37, 12.069], [5.243, 7.827, 12.707], [6.675, 0.78, 12.687], [2.253, 1.603, 13.291], [4.877, 3.686, 13.286], [9.501, 6.987, 13.329]], "held_atoms": [0, 1, 2, 3, 4, 5, 6, 7, 8, 9, 10, 11, 12, 13, 14, 15, 16, 17, 18, 19, 20, 21, 22, 23, 24, 25, 26, 27, 28, 29, 30, 31, 32, 33, 34, 35, 36, 37, 38, 39, 40, 41, 42, 43, 44, 45, 46, 47, 48, 49, 50, 51, 52, 53], "kicked_atoms": [128], "direction_of_the_kick": [0, 0, 1], "moves_of_over_0.2_Å_by_the_end_of_the_trial_at_4.646_eV": {"Ti 98": [0.0, -0.01, 0.21], "O 110": [-0.01, -0.02, 0.28], "O 112": [0.02, 0.01, 0.3], "O 115": [0.01, 0.02, 0.29], "O 119": [-0.01, 0.0, 0.32], "Cl 128": [0.02, 0.0, 2.67]}}, "run_times": ["r²SCAN relaxation in VASP (129 atoms): 943 s on 32 vCPUs (AMD EPYC).", "single point in VASP (r²SCAN), 7 runs (128 to 129 atoms): 117 to 1,410 s each on 32 vCPUs (AMD EPYC, Intel Xeon).", "single points of a free atom or molecule in VASP, in several spin states (r²SCAN) (1 atoms): 31 s on 16 vCPUs (AMD EPYC).", "a leg of a r²SCAN trajectory in VASP, 5 runs (129 atoms): 3,946 to 4,727 s each on 32 vCPUs (AMD EPYC, Intel Xeon).", "single points in VASP (r²SCAN, r²SCAN+rVV10, PBEsol, RPBE), 2 runs (128 to 129 atoms): 208 to 695 s each on 32 vCPUs (AMD EPYC, Intel Xeon).", "single points of a free atom or molecule in VASP, in several spin states (r²SCAN, r²SCAN+rVV10, PBEsol, RPBE) (1 atoms): 41 s on 16 vCPUs (AMD EPYC).", "r²SCAN single point in VASP, with Bader's charges by critic2 (129 atoms): 207 s on 32 vCPUs (AMD EPYC).", "single points in VASP (r²SCAN, HSE06), 2 runs (128 to 129 atoms): 1,252 to 20,548 s each on 32 vCPUs (AMD EPYC, Intel Xeon).", "single points of a free atom or molecule in VASP, in several spin states (r²SCAN, HSE06) (1 atoms): 42 s on 16 vCPUs (Intel Xeon)."]}